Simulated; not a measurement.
{"formula": "BaMg6Sn2", "space_group": "P4/mmm", "property": "relaxed structure and formation energy", "method": {"name": "r²SCAN", "program": "dft", "known_error": "On alloys and other crystals with few anions or none in our tests, it missed measured formation enthalpies by 0.05 eV per atom and volumes by 1.5% on average. Its competing phases and elements may have used any of our builds. Put on one zero, their energies agreed within 0.13 meV per atom in nine of ten, but about one magnetic run in fifty ended in another state."}, "notes": ["A learned potential took the relaxation's first steps, and DFT finished it. No distortion of lower symmetry was looked for, except any that an order of spins or orbitals brings, so the crystal may be unstable against one.", "The values with spin–orbit coupling rest on a further run, with no atom moved. All the others leave it out.", "The hull is built from a list of measured and predicted phases of these elements, in the same method. Most of those were relaxed by a learned potential and then loosely by DFT, which in a few left the potential's cell as it was.", "The states at the Fermi level are averaged over about 0.1 eV.", "A label such as Mg1 counts that element's sites, in the structure's order.", "The formation energy is relative to bcc Ba, hcp Mg and grey Sn.", "Our list of phases has no other structure of this formula, so none was compared.", "r²SCAN puts grey tin, the reference for Sn, about 0.1 eV per atom too far below white tin, the metal (against the real difference in Mehl et al., arXiv:2010.07168). So a metal's formation energy can be about 0.1 eV too high for each Sn atom, as our fit to measured intermetallics also finds, with a wide scatter. That changes its energy above the hull only where elemental Sn is a competing phase."], "values": {"formation_energy_eV_per_atom": -0.295, "energy_above_hull_meV_per_atom": 28, "cohesive_energy_eV_per_atom": 2.39, "band_gap_eV": 0.0, "states_at_fermi_level_per_eV_per_atom": 0.26, "unenhanced_sommerfeld_coefficient_mJ_per_K2_per_mol_of_atoms": 0.61, "density_g_per_cm3": 3.61, "volume_Å3_per_atom": 26.64, "magnetic_order": "none", "formation_energy_with_spin_orbit_eV_per_atom": -0.296, "band_gap_with_spin_orbit_eV": 0.0, "states_at_fermi_level_with_spin_orbit_per_eV_per_atom": 0.26, "dimensions_of_bonding": 3, "is_polar": false, "nearest_neighbours_Å": {"Mg–Sn": 2.91, "Mg–Mg": 3.17, "Ba–Sn": 3.69}, "neighbours": {"Ba": "8 Sn at 3.69 Å and 8 Mg at 3.99 Å", "Mg1": "12 Mg (8 at 3.17 and 4 at 3.37 Å) [cuboctahedron]", "Mg2": "12 Mg (8 at 3.17 and 4 at 3.37 Å)", "Mg3": "2 Sn at 2.91 Å, 8 Mg (4 at 3.17 and 4 at 3.37 Å) and 2 Ba at 3.99 Å", "Sn": "4 Mg at 2.91 Å, 1 Sn at 3.04 Å and 4 Ba at 3.69 Å"}, "lowest_mixture_of_other_formulas": [{"formula": "Ba2Mg12Sn7", "space_group": "P-3", "share_of_atoms": 0.467, "formation_energy_eV_per_atom": -0.392, "structure_is_from": "Alexandria"}, {"formula": "Mg", "share_of_atoms": 0.333}, {"formula": "BaMgSn", "space_group": "P4/nmm", "share_of_atoms": 0.2, "formation_energy_eV_per_atom": -0.699}], "energy_above_that_mixture_meV_per_atom": 28}, "structure": {"cell": {"a": 4.76, "c": 10.583}, "sites": [["Ba", "1a", 0, 0, 0], ["Mg", "1b", 0, 0, 0.5], ["Mg", "1d", 0.5, 0.5, 0.5], ["Mg", "4i", 0, 0.5, 0.302], ["Sn", "2h", 0.5, 0.5, 0.1435]], "relaxed_in": "r²SCAN", "before_relaxation": {"source": "a calculated one from the Alexandria database", "space_group": "P4/mmm", "cell": {"a": 4.852, "c": 10.314}, "sites": [["Ba", "1a", 0, 0, 0], ["Mg", "1b", 0, 0, 0.5], ["Mg", "1d", 0.5, 0.5, 0.5], ["Mg", "4i", 0, 0.5, 0.3064], ["Sn", "2h", 0.5, 0.5, 0.1463]]}}, "notes_on_the_results": {"notes": ["The relaxed crystal is itself among the listed phases, one from Alexandria.", "No lower state came from starting with parallel or opposed spins."]}, "run_times": {"relaxation_and_ground_state": ["The learned potential PET-MAD, first guess at the structure, which DFT may not use (9 atoms): 14 s on 4 vCPUs (AMD EPYC).", "r²SCAN single point, 7 runs: from 10 s (9 atoms, 128 k-points, light settings) to 23 s (18 atoms, 64 k-points, spin-polarised, light settings) on 4 vCPUs (AMD EPYC), summing to 1.8 min.", "r²SCAN single point (18 atoms, 64 k-points, spin-polarised, light settings): 10 s on 16 vCPUs (AMD EPYC).", "r²SCAN relaxation (9 atoms, 192 k-points, 4 steps): 7 s on 16 vCPUs (AMD EPYC).", "r²SCAN single point with band energies (9 atoms, 192 k-points, bands at 121 k-points): 4 s on 16 vCPUs (AMD EPYC).", "r²SCAN single point with density of states (9 atoms, 72 k-points, 576-point k-mesh for the density of states): 21 s on 4 vCPUs (AMD EPYC).", "r²SCAN+SOC single point with density of states (9 atoms, 72 k-points, 576-point k-mesh for the density of states): 16 s on 16 vCPUs (AMD EPYC).", "Together these used 19 vCPU-minutes."]}}